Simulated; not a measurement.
{"material": "amorphous Ti₆₆La₃₄ oxide", "nominal_atomic_percent": {"La": 12.01, "O": 64.66, "Ti": 23.32}, "how_its_cells_were_made": "The learned potential PET-MAD-S 1.6 cooled 6 melts of about 100 atoms (starting temperature 3200 to 4100 K) at 70 to 90 K/ps, with its pressure corrected to DFT's, to 45% of their starting temperature, and then to 300 K in a few ps. VASP, in r²SCAN+rVV10 without spin, then relaxed each glass's atoms and volume at 0 K. Springs kept the hot anions from pairing. So fast a quench leaves more disorder than a real glass has, and the composition may really crystallise or unmix.", "cell": "Number 3 of 6. One cell's values scatter about the glass's.", "atoms_in_the_cell": {"La": 12, "O": 66, "Ti": 24}, "structure": {"method": "A learned potential's quench, last relaxed in r²SCAN+rVV10 by our DFT code.", "cubic_cell_side_angstrom": 10.859, "positions_angstrom": {"La": [[3.81, 9.09, 6.22], [10.61, 6.81, 0.97], [1.77, 1.28, 4.97], [0.47, 6.87, 7.64], [6.9, 8.09, 1.07], [9.69, 9.77, 9.75], [7.79, 5.0, 5.96], [2.13, 3.96, 9.88], [4.86, 1.04, 0.1], [5.25, 2.93, 3.86], [9.47, 10.46, 2.55], [4.69, 6.4, 8.49]], "O": [[3.86, 9.94, 9.72], [5.31, 7.81, 10.25], [6.42, 10.22, 10.71], [5.92, 4.86, 7.31], [7.44, 7.22, 5.93], [5.93, 5.25, 4.38], [0.85, 9.22, 3.06], [2.96, 0.4, 6.79], [2.67, 8.0, 8.24], [5.48, 0.34, 5.14], [5.7, 8.35, 7.62], [10.7, 5.25, 9.62], [0.85, 3.63, 3.74], [8.47, 6.25, 0.08], [7.66, 8.62, 9.23], [10.61, 2.12, 9.47], [4.75, 9.24, 2.02], [1.27, 5.21, 5.72], [6.48, 3.89, 1.77], [9.37, 4.98, 2.91], [3.85, 6.46, 5.74], [3.31, 10.18, 4.03], [8.7, 6.37, 8.08], [0.92, 3.06, 1.04], [3.14, 7.41, 3.05], [1.34, 8.4, 5.76], [8.19, 3.64, 8.41], [9.3, 8.8, 1.0], [3.93, 3.44, 1.01], [5.05, 6.2, 1.85], [1.86, 5.41, 1.4], [2.41, 1.61, 10.28], [10.41, 0.8, 4.51], [5.36, 0.17, 7.89], [2.64, 2.03, 2.81], [5.4, 1.07, 2.44], [7.64, 3.17, 3.98], [0.45, 7.97, 9.8], [6.68, 2.05, 9.72], [8.28, 1.2, 5.64], [6.12, 4.78, 9.93], [4.38, 2.84, 8.87], [8.85, 0.93, 0.01], [9.79, 3.71, 5.47], [0.5, 6.62, 3.34], [9.33, 2.19, 2.44], [10.04, 6.57, 5.46], [3.57, 2.96, 5.79], [0.23, 0.56, 1.09], [7.18, 9.87, 3.18], [5.96, 2.37, 6.82], [2.38, 8.13, 0.67], [8.92, 3.61, 0.3], [2.07, 2.49, 7.8], [3.42, 4.69, 3.71], [7.56, 9.75, 6.3], [2.79, 10.62, 1.32], [3.71, 5.68, 10.55], [9.64, 8.95, 7.4], [9.47, 9.22, 4.7], [8.44, 0.57, 8.08], [7.93, 7.32, 3.18], [0.07, 0.57, 7.0], [1.18, 10.36, 9.24], [5.47, 8.19, 4.41], [2.7, 5.17, 7.83]], "Ti": [[6.17, 3.5, 8.52], [3.22, 6.65, 1.27], [7.88, 8.17, 7.5], [5.35, 10.34, 3.3], [2.94, 4.85, 6.05], [2.25, 8.96, 9.72], [8.88, 5.2, 9.55], [1.04, 1.19, 8.48], [5.2, 4.69, 0.68], [2.73, 9.22, 2.56], [0.17, 8.1, 4.49], [9.23, 2.32, 4.51], [5.63, 9.34, 9.32], [10.14, 2.23, 0.6], [1.89, 1.28, 1.14], [7.46, 8.36, 4.45], [8.27, 3.79, 2.17], [4.7, 6.47, 4.03], [8.42, 1.89, 9.28], [10.73, 5.23, 4.35], [6.58, 0.54, 6.57], [4.03, 1.85, 7.32], [2.18, 3.87, 2.58], [9.45, 10.58, 6.2]]}}, "density": {"method": "The volume that VASP's r²SCAN+rVV10 gave after the learned potential's quench.", "known_error": "It was 4% from the measured density (root mean square) in 45 oxide glasses and dense films.", "g_per_cm3": 5.02}, "thermal_conductivity": {"method": "Calculated by the harmonic theory of Allen and Feldman, in r²SCAN+rVV10 without spin, by our plane-wave PAW DFT code. That relaxed the cell's atoms again at its volume, to 0.003 eV/Å, and found its force constants by perturbation theory, at 500 eV and Γ. They were interpolated to 4×4×4 wavevectors, with the long-ranged forces of the Born charges. A mode's diffusivity sums its couplings to the others by the heat flux, and we gave that sum's delta function a Gaussian's standard deviation of 1.1 meV, which is four spacings of the lower half of the modes. The modes have Bose–Einstein statistics, and the structure is frozen at every temperature. Anharmonicity, the long free paths of sound waves, any electrons' heat and a film's interfaces are left out.", "known_error": "It usually reads low, and it failed its check on films. For about 55 bulk oxide glasses at room temperature, it gave a median 0.8 of the measured value, and 0.65 to 1.1 for eight in ten. About a quarter of those were measured as diffusivities, which we multiplied by our own heat capacities. For 19 oxide and nitride films the median was 0.8 too, but that range was 0.5 to 1.6, and it predicted the changes between one laboratory's films no better than assuming none. In–Zn and In–Ga–Zn oxides read 0.45 to 0.75, and no oxide of Hf or Zr could be checked. Other temperatures are nearly unchecked, and the cold values can be much lower still, as Si₃N₄'s was at 100 K.", "at_300_k_w_per_m_k": 0.929, "along_x_y_and_z_at_300_k_w_per_m_k": [0.984, 0.937, 0.866], "by_temperature_w_per_m_k": {"100 K": 0.436, "150 K": 0.623, "200 K": 0.761, "250 K": 0.859, "300 K": 0.929, "400 K": 1.02, "500 K": 1.07, "600 K": 1.09}}, "dielectric_response": {"method": "Perturbation theory in r²SCAN+rVV10 by our DFT code, on a shifted 2×2×2 mesh, with the ions' part from the harmonic modes at Γ. One soft mode can dominate that part in a cell.", "known_error": "These weren't themselves checked against measurements. In 356 oxide cells both constants were a median 2% above those of a method in VASP, whose static constant erred by about 25% against measured oxides. That one was 1.6 to 1.8 times too high for five of nine films with much La or Zr, and only 0.4 to 0.6 of the four highest measured constants, those of Nb₂O₅, SrTa₂O₆, LaLuO₃ and a bismuth borate.", "electronic_dielectric_constant": 4.99, "static_dielectric_constant": 29.3, "mean_born_charges_e": {"La": 4.39, "O": -2.58, "Ti": 4.9}}, "run_times": ["r²SCAN+rVV10 relaxation, perturbation theory with a field and Allen–Feldman sums in our DFT code (102 atoms): 658 s on 16 vCPUs (AMD EPYC)."]}